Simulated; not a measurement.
{"formula": "Ba3Yb2O5Cl2", "space_group": "I4/mmm", "property": "electric field gradients and quadrupole couplings", "method": {"name": "r²SCAN", "program": "dft", "known_error": "In our tests on 74 crystals, none a known magnet or with a U, 83 quadrupole couplings lay typically 10% from the measured ones, but small ones can be far off, and in four salts with nearly degenerate d orbitals Fe's Mössbauer splittings were mostly 1.6 to 3 times too large."}, "notes": ["The gradients are for atoms at rest. Vzz is the tensor's principal value of largest size. A coupling is the size of eQVzz/h, for the isotope's tabulated quadrupole moment Q (Stone, IAEA, INDC(NDS)-0833, 2021). A site's number counts its element's sites in the structure's order.", "Spin–orbit coupling is left out, which can move the gradients at and beside Yb. In our tests it moved some heavy elements' by next to nothing, and Bi's in Bi₂Se₃ by over half.", "The gradients are those of the magnetic state, whose order, uneven filling of the orbitals or slight distortion can give a site a gradient or an asymmetry that the structure's symmetry forbids. Where it makes a site's atoms differ, the largest is given. An NQR line leaves out the hyperfine field of that order, which would split it.", "The remaining notes are on the crystal's structure and ground state.", "r²SCAN binds trivalent Yb too weakly, by about 0.6 eV for each Yb atom beyond its usual error, and divalent YbCl₂ by 0.4, in our tests against measurement. It also puts Yb's filled 4f levels too high, which narrows the gap of a compound of divalent Yb or closes it.", "Beside the open 4f shell of trivalent Ce, Eu or Yb, the gap in r²SCAN usually opens at the 4f levels, and was 4 to 8 times too narrow in our tests on five oxides.", "With spin–orbit coupling a gap in r²SCAN is usually too narrow, so it needn't be nearer the real one than the gap without.", "r²SCAN can choose the wrong magnetic order, or give one to a crystal that really has none."], "caution": "The crystal's structure or ground state is in some doubt; see the notes after the results.", "structure": {"cell": {"a": 4.361, "c": 24.844}, "sites": [["Ba", "2a", 0, 0, 0], ["Ba", "4e", 0, 0, 0.1611], ["Yb", "4e", 0, 0, 0.4158], ["O", "2b", 0, 0, 0.5], ["O", "8g", 0, 0.5, 0.0949], ["Cl", "4e", 0, 0, 0.2954]], "relaxed_in": "r²SCAN", "starting_structure": "a calculated one from the Open Quantum Materials Database"}, "values": {"sites": {"Ba1": {"Vzz_1e21_V_per_m2": 1.62, "asymmetry": 0.16, "isotope": "137Ba", "quadrupole_coupling_size_MHz": 9.27, "highest_NQR_line_MHz": 4.66}, "Ba2": {"Vzz_1e21_V_per_m2": -0.39, "asymmetry": 0.58, "isotope": "137Ba", "quadrupole_coupling_size_MHz": 2.23, "highest_NQR_line_MHz": 1.17}, "Yb": {"Vzz_1e21_V_per_m2": null}, "O1": {"Vzz_1e21_V_per_m2": -2.94, "asymmetry": 0.27, "isotope": "17O", "quadrupole_coupling_size_MHz": 1.82, "highest_NQR_line_MHz": 0.538}, "O2": {"Vzz_1e21_V_per_m2": -1.85, "asymmetry": 0.73, "isotope": "17O", "quadrupole_coupling_size_MHz": 1.15, "highest_NQR_line_MHz": 0.317}, "Cl": {"Vzz_1e21_V_per_m2": 1.22, "asymmetry": 0.0, "Vzz_axis": "along c (along its bonds to Ba and Yb)", "isotope": "35Cl", "quadrupole_coupling_size_MHz": 2.42, "highest_NQR_line_MHz": 1.21}}}, "ground_state": {"method": "r²SCAN", "program": "dft", "energy_above_hull_meV_per_atom": 0, "magnetic_order": "antiferromagnetic", "kind_of_order_is_decided_in_this_method": false}, "notes_on_the_results": {"notes": ["In 10²¹ V/m², Vzz comes out as +14.4 (asymmetry 0.53) at Yb. That isn't given as a value, since the f shell may be partly filled, and this calculation can't be relied on for which of its orbitals are filled.", "By Löwdin's projections, Cl's p orbital along the axis of Vzz holds 1.81 electrons, and the two across it 1.82 each on average. These counts move charge from anions to cations, so they compare only between sites with like neighbours, and to about 0.03 electron. In our tests an imbalance of under 0.2 electron followed the gradient poorly.", "The remaining notes are on the crystal's structure and ground state.", "The magnetic order is undecided, since the lowest states are too close to rank with confidence.", "The gap depends on the order: in r²SCAN and on the same k-points, another state, with a net moment of 2.0 μB per formula unit, has a gap that is 0.27 eV narrower.", "In its magnetic order, a distortion strains the crystal by up to 0.2%, which is averaged out in the structure that is given."]}, "run_times": {"this_property": ["r²SCAN single point with electric field gradients (24 atoms, 72 k-points, spin-polarised): 59 s on 16 vCPUs (AMD EPYC).", "r²SCAN single point (24 atoms, 72 k-points, spin-polarised): 97 s on 16 vCPUs (AMD EPYC).", "Together these used 42 vCPU-minutes."]}}